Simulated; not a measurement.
{"formula": "ScMoGa", "space_group": "Imma", "property": "Bader charges", "method": {"name": "r²SCAN, with Bader's analysis of the density", "program": "our DFT code", "known_error": "In our tests on over 100 crystals, our DFT code's and VASP's mean charges of an element differed by 0.01 e in the median, and by about 0.3 e at most, in perchlorates, where our DFT code's match a calculation with all the electrons."}, "notes": ["A Bader charge is not an oxidation state: in a salt it's usually smaller, and in an alloy it also counts how the atoms share the space.", "Our own script averages the atoms' charges, and gives any maximum of the density on a bond between two like atoms of a non-metal or metalloid to those atoms.", "Electrons between the atoms, as in an electride, count as an atom's unless the density has a maximum there."], "values": {"mean_charges_e": {"Sc": 1.48, "Mo": -0.67, "Ga": -0.81}, "mean_basin_volumes_Å3": {"Sc": 11.9, "Mo": 21.7, "Ga": 19.1}}, "structure": {"cell": {"a": 5.162, "b": 5.33, "c": 7.666}, "sites": [["Sc", "4e", 0, 0.25, 0.616], ["Mo", "4c", 0.25, 0.25, 0.25], ["Ga", "4a", 0, 0, 0]], "relaxed_in": "r²SCAN", "starting_structure": "a calculated one from the Alexandria database"}, "ground_state": {"method": "r²SCAN", "program": "our DFT code", "energy_above_hull_meV_per_atom": 74, "magnetic_order": "none"}, "run_times": {"this_property": ["Our DFT code, r²SCAN single point with Bader charges (6 atoms, 800 k-points): 15 s on 4 vCPUs (AMD EPYC)."]}}